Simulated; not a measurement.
{"formula": "Cu2ZnSiSeS3", "space_group": "Pmn2_1", "property": "random alloy", "of": {"alloy": "Cu2ZnSi(Se1-xSx)4", "x": 0.75}, "method": {"name": "r²SCAN on a special quasirandom cell of 96 atoms, at 0 K and without the entropy of mixing; the gap is HSE06's without spin–orbit coupling, self-consistent on one k-point, plus what a dense mesh adds in the end members, and with degenerate band edges averaged", "program": "The DFT code, and icet 4.0 for the arrangement", "known_error": "In our tests on 80 compounds of Cu or Ag, HSE06 missed the measured gap by 0.35 eV on average, and was usually too narrow; in 15 alloys, mostly of tetrahedral semiconductors, its bowing was 0.2 eV off on average."}, "notes": ["A point with no name holds a band edge of an end member, and in the alloy may lie on a valley's slope.", "The distances are means over each shared site's 4 nearest atoms.", "Se is spread evenly over 3 kinds of site, though real atoms may prefer one.", "Coordinates of k are in the reciprocal axes of the conventional cell."], "structure": {"cell": {"a": 7.418, "b": 6.499, "c": 6.198}, "sites": [["Cu", "4b", 0.2481, 0.1721, 0], ["Zn", "2a", 0, 0.3482, 0.4905], ["Si", "2a", 0, 0.6699, 0.9897], [{"Se": 0.25, "S": 0.75}, "2a", 0, 0.3539, 0.8738], [{"Se": 0.25, "S": 0.75}, "2a", 0, 0.6806, 0.3422], [{"Se": 0.25, "S": 0.75}, "4b", 0.2377, 0.8348, 0.8709]], "relaxed_in": "r²SCAN", "starting_structure": "one between the relaxed Cu2ZnSiSe4 and Cu2ZnSiS4, both begun in the structure of Cu2ZnSiSe4, which is a calculated one from the Materials Project"}, "values": {"band_gap_eV": 2.4, "band_gap_with_spin_orbit_eV": 2.39, "gap_type": "direct", "valence_top_at": "Γ", "conduction_bottom_at": "Γ", "gaps_to_the_conduction_edge_at_other_points_eV": {"near k = (0, 0, 0.4)": 2.71}, "bowing_at_this_x_eV": 0.12, "end_members_gaps_in_this_structure_eV": {"Cu2ZnSiSe4": 1.68, "Cu2ZnSiS4": 2.67}, "mixing_energy_meV_per_atom": 6.5, "interaction_parameter_eV_per_shared_site": 0.07, "formation_energy_eV_per_atom": -0.624, "density_g_per_cm3": 4.4, "volume_Å3_per_atom": 18.67, "volume_above_vegards_law_percent": -0.1, "mean_nearest_neighbour_distances_Å": {"Cu–Se": 2.41, "Cu–S": 2.29, "Zn–Se": 2.45, "Zn–S": 2.36, "Si–Se": 2.28, "Si–S": 2.15}}, "ground_state": {"method": "r²SCAN", "program": "dft", "energy_above_hull_meV_per_atom": 9}, "notes_on_the_results": {"notes": ["The structure is the supercell's average, in Cu2ZnSiSe4's symmetry, and the atoms lie up to 0.22 Å from its sites. A learned potential took the relaxation's first steps, and DFT finished it.", "The formation energy is relative to fcc Cu, hcp Zn, diamond Si, orthorhombic S₈ and trigonal Se.", "The SiSe₂ on the hull lies 9 meV per atom below a measured form, which is in space group Ibam (COD 2107125)."]}, "run_times": {"this_property": ["r²SCAN single point, 3 runs (16 atoms): from 18 s (128 k-points) to 59 s (120 k-points) on 4 vCPUs, summing to 1.7 min.", "r²SCAN relaxation (16 atoms, 54 k-points, 5 steps): 54 s on 4 vCPUs (Intel Xeon 6975P-C).", "r²SCAN single point with band energies (16 atoms, 72 k-points, bands at 92 k-points): 1.9 min on 4 vCPUs (Intel Xeon 6975P-C).", "r²SCAN single point with band energies (16 atoms, 72 k-points, bands at 4 k-points): 8 s on 16 vCPUs (AMD EPYC).", "The learned potential PET-MAD, first guess at the structure, which DFT may not use (16 atoms): 38 s on 4 vCPUs (AMD EPYC).", "r²SCAN single point, 4 runs (16 atoms): from 19 s to 36 s (both of those: 48 k-points) on 4 vCPUs (AMD EPYC), summing to 1.8 min.", "r²SCAN relaxation (16 atoms, 36 k-points, 4 steps): 18 s on 4 vCPUs (AMD EPYC).", "r²SCAN relaxation (96 atoms, 2×2×2 k-mesh, 4 steps): 91 s on 16 vCPUs (AMD EPYC).", "r²SCAN single point with band energies, 2 runs: 13 s (16 atoms, 36 k-points, bands at 72 k-points) and 29 s (96 atoms, 1 k-point, bands at 3 k-points) on 16 vCPUs (AMD EPYC).", "r²SCAN single point with band energies, 3 runs (16 atoms): from 9 s to 14 s (both of those: 6 k-points, bands at 3 k-points) on 4 vCPUs (AMD EPYC), summing to 36 s.", "The learned potential PET-MAD, relaxations of the shaken end members, with the choice of their supercell (96 atoms): 52 s on 4 vCPUs (AMD EPYC).", "HSE06 single point with band energies, 4 runs (16 atoms, bands at 3 k-points): from 21 s (6 k-points) to 47 s (54 k-points) on 16 vCPUs (AMD EPYC), summing to 2.0 min.", "icet and the learned potential PET-MAD, search for a special quasirandom structure, and its relaxation to start DFT from (96 atoms): 64 s on 4 vCPUs (AMD EPYC).", "r²SCAN+SOC single point with band energies, 2 runs (16 atoms, 6 k-points, bands at 3 k-points): 24 to 38 s each on 4 vCPUs (AMD EPYC).", "HSE06 single point with unfolded bands (96 atoms, 1 k-point, bands at 3 k-points): 33 min on 16 vCPUs (AMD EPYC).", "Together these used 11 vCPU-hours.", "Its runs, timed or not, include those on its pure end members."]}}